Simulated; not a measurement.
{"formula": "Sn4AsTeSe2", "space_group": "P2/m", "property": "electric field gradients and quadrupole couplings", "method": {"name": "r²SCAN+rVV10", "program": "dft", "known_error": "In our tests on 74 crystals, 83 quadrupole couplings of various elements lay typically 10% from the measured ones, and within 25% four times in five, though small ones can be far off."}, "notes": ["The gradients are for atoms at rest. Vzz is the tensor's principal value of largest size. A coupling is the size of eQVzz/h, for the isotope's tabulated quadrupole moment Q (Stone, IAEA, INDC(NDS)-0833, 2021). A site's number counts its element's sites in the structure's order.", "Spin–orbit coupling is left out, which can move the gradients at and beside Sn and Te. In our tests it moved some heavy elements' by next to nothing, and Bi's in Bi₂Se₃ by over half."], "structure": {"cell": {"a": 7.322, "b": 4.22, "c": 7.391, "beta": 109.38}, "sites": [["Sn", "2m", 0.2552, 0, 0.766], ["Sn", "2n", 0.2444, 0.5, 0.2348], ["As", "1a", 0, 0, 0], ["Te", "1f", 0, 0.5, 0.5], ["Se", "1e", 0.5, 0.5, 0], ["Se", "1g", 0.5, 0, 0.5]], "relaxed_in": "r²SCAN+rVV10", "starting_structure": "a calculated one from the Alexandria database"}, "values": {"sites": {"Sn1": {"Vzz_1e21_V_per_m2": -3.1, "asymmetry": 0.04}, "Sn2": {"Vzz_1e21_V_per_m2": 3.29, "asymmetry": 0.52}, "As": {"Vzz_1e21_V_per_m2": 2.32, "asymmetry": 0.33, "Vzz_axis": "at 51° to its shortest bond (to Sn)", "isotope": "75As", "quadrupole_coupling_size_MHz": 17.4, "highest_NQR_line_MHz": 8.88}, "Te": {"Vzz_1e21_V_per_m2": 4.48, "asymmetry": 0.62}, "Se1": {"Vzz_1e21_V_per_m2": 1.3, "asymmetry": 0.48}, "Se2": {"Vzz_1e21_V_per_m2": 3.43, "asymmetry": 0.74}}}, "ground_state": {"method": "r²SCAN+rVV10", "program": "dft", "energy_above_hull_meV_per_atom": 68, "magnetic_order": "none"}, "notes_on_the_results": {"notes": ["By Löwdin's projections, As's p orbital along the axis of Vzz holds 1.21 electrons, and the two across it 1.24 each on average. These counts move charge from anions to cations, so they compare only between sites with like neighbours, and to about 0.03 electron. In our tests an imbalance of under 0.2 electron followed the gradient poorly.", "At Sn1, Sn2, Te, Se1 and Se2, a coarser mesh of k-points may change the gradient by up to a quarter, or by 0.04 × 10²¹ V/m² where it is small."]}, "run_times": {"this_property": ["r²SCAN+rVV10 single point with electric field gradients, 2 runs (8 atoms): 22 s (864 k-points) and 34 s (1,760 k-points) on 16 vCPUs (AMD EPYC).", "r²SCAN+rVV10 single point (8 atoms, 384 k-points): 17 s on 16 vCPUs (AMD EPYC).", "Together these used 19 vCPU-minutes."]}}